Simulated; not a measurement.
{"film": "amorphous In–Ga–Zn oxide (In:Ga:Zn = 1:3:6)", "defect": "an oxygen vacancy", "series": "Oxygen vacancies in amorphous In–Ga–Zn oxide (In:Ga:Zn = 1:3:6), from site to site", "method": "Plane-wave PAW DFT in our DFT code, at the one k-point (¼, ¼, ¼) and at the film's own fixed lattice. r²SCAN found the structures, with the middle of a smooth cutoff at 330 eV in the searches and then at 540 eV. HSE06, DD-PBE0 and HISS are single points at those structures, at 510 eV. DD-PBE0 has 1/ε∞ = 0.288 of exact exchange, by the film's calculated ε∞, and HISS is a double range-separated hybrid. An even number of electrons was relaxed without spin, and then tested for a lower magnetic state in r²SCAN, but in the hybrids only at saddles with a narrow gap. \"HSE06, relaxed\" is no single point, but has each structure converged again in HSE06. At each charge DFT relaxed starting structures about the site, and for a full shell that stayed there a learned potential proposed more. The lowest form at the site was taken, which needn't be the lowest in the cell. Where hops were searched, it then settled, step by step, into any lower minimum that it reaches with its electrons kept, either over less than 0.2 eV or, if that minimum is no hop away, by a way no higher than its lowest hop. Values are for the settled form unless they say otherwise. A vacancy lies at that O site of the perfect film which is left over when all O are matched to those by the least movement, so it can move while trapped electrons stay on some of the same metals. An ionised one often settles at another site, and its main level then includes that move. Annealing, which wasn't done, would let an ionised one find lower sites and the glass close up further about it, and so raise its levels. A formation energy has the Fermi level at the conduction edge, counts O from ½O₂ and H from ½H₂ at rest, and has Kumagai and Oba's correction for a charge's images. A level (q/q′) is the Fermi level at which those charges tie. Levels are counted from the same method's conduction edge in the perfect cell, with its atoms at rest, so a negative one is in the gap and a positive one in the band. That edge is at Γ, from a 2×2×2 mesh. Electrons that spread over more than a quarter of the atoms are the band's, and give no value. Atoms' shares and charges, lengths and harmonic wavenumbers are r²SCAN's. A free energy adds the ideal gas and three modes for each atom that comes or goes, and no other change in the film's vibrations or edges. To see whether the glass itself had relaxed, each full shell's form was undone, with any missing O put back in the best of up to 25 holes. A form one hop away wasn't, and may include such a gain. It's the end of one of the lowest few hops, and others may end lower. In, Ga and Zn count as bonded to O within 2.65, 2.35 and 2.5 Å, and to H within 2.45, 2.2 and 2.25. A bond to O is broken or made if it passes that by 0.15 Å on both sides. Coordinates are in Å from the O, the vacant site, the H or the middle of two H.", "film's_making": "The film is modelled by 8 cubic, periodic and stoichiometric cells of 154 atoms, with no surface and no hydrogen of their own. A learned potential cooled each from a melt, at 10 K/ps from 1,900 to 700 K, at no pressure. r²SCAN relaxed the cells to zero pressure, though a cube keeps a shear stress of about 1 GPa, and aged them: it put a vacancy (neutral, and +2) or a proton at each O, or a hydride beside each metal atom, relaxed, undid that and relaxed again, and kept any form that was over 0.04 eV lower with no O–O or metal–metal bond. A wider search can still find lower ones. A sputtered or ALD film isn't made so, and its structure may differ.", "known_errors": "At 34 sites r²SCAN's search was repeated with twice the effort and another seed. Of their 60 forms, 49 kept their energy within 0.05 eV. Seven came out lower, by up to 0.4 eV (about 30% of r²SCAN's gap), and four higher, by up to 0.75. Forms in five compositions were relaxed again in cells eight times as large, in r²SCAN at the lower cutoff and with no new search. Some bare vacancies then gave their electrons to the band, and fell by 0.4 to 1.5 eV (30% of r²SCAN's gap or more), so the small cell can hold forms that a film wouldn't. They were all three neutral ones whose filled level lay within 0.3 eV of the conduction edge, three of 13 from there to 0.7, and seven of nine at +1 within 0.6, but none of 13 deeper forms. With electrons kept at the defect, 39 levels moved by 0.05 eV (root mean square; 4% of that gap), and 81 formation energies by 0.06, but 20 others, in which more than five atoms move over 0.5 Å, by 0.18 (15%). At the same structures, 16 r²SCAN levels differed in VASP by 0.04 eV, and 40 formation energies by 0.07 (root mean squares; 3 and 5% of the gap). From each method's conduction edge, 29 levels lay on average 0.57 eV higher in r²SCAN than in the RPA with G₀W₀'s edge, and 0.40 higher in HSE06 (19 and 14% of G₀W₀'s gap). DD-PBE0's and HISS's differed from the RPA's by 2 and 5% of it (root mean squares), though their gaps are 17% wider. Where the ionised vacancy barely stays at its site, how far it settles depends on the search. ", "lab_check": "We found no measured thermodynamic level or formation energy of this defect in an amorphous film, so those and their trends with composition are unchecked. In crystalline ZnO, each method makes the vacancy deep, with no stable +1 charge, as is observed. Its filled level's depth there was 32% (1.0 eV) less than its absorption peak's energy in HSE06, which misses our bar of 0.8 eV, and 9 to 11% less in DD-PBE0 and HISS. With no bar set, 53 neutral vacancies' filled levels in amorphous InGaZnO₄ were compared with the mean optical depths of states in two sorts of transistor, which were put down to vacancies only by comparison with DFT. On average HSE06's were 17 and 31% too shallow, DD-PBE0's 36 and 13% too deep, and HISS's within 15%. HSE06's gap of amorphous InGaZnO₄ is 21% under measured ones, and DD-PBE0's and HISS's are 8 to 9% over.", "cell": {"atoms": "In7 Ga21 Zn42 O84", "side_Å": 12.53, "film's_density_g/cm³": 5.44}, "site": "cell 1, site 138 (Ga2Zn2), an O that was chosen at random, apart from its cell's others", "that_O_in_the_perfect_film": {"its_metals_(and_how_many_O_each_has)": "Ga at 1.89 Å (4 O), Ga at 1.91 Å (4 O), Zn at 2.06 Å (5 O), Zn at 2.11 Å (4 O)", "Bader_charge_e": -1.34, "electron's_potential_energy_over_the_mean_at_O_eV": -0.5, "atoms_within_3.5_Å_xyz": "O 0.00 0.00 0.00; Ga 1.51 -0.11 -1.14; Ga -0.27 0.93 1.65; Zn -0.56 -1.86 0.70; Zn -1.03 0.90 -1.60; O 0.73 0.67 -2.64; O -0.38 -0.51 2.77; O 2.92 0.62 -0.32; O -1.95 1.68 1.59; O 1.05 2.12 1.94; O 1.74 -1.79 -1.78; O -2.18 -0.45 -2.28; O -0.93 -3.07 -0.72; Zn 2.66 1.26 1.50; O -2.44 -1.74 1.41; O -1.68 2.62 -1.27; O 1.01 -2.77 1.73; Zn -3.21 0.07 1.23"}, "cell's_gap_eV": {"r²SCAN": 1.19, "HSE06": 2.36, "DD-PBE0": 3.43, "HISS": 3.23, "HSE06, relaxed": 2.4}, "calculated_static_permittivity_in_the_correction": 11.7, "charges": [{"charge": "+2", "starting_structures": "28, of which 13 went to another place or bonding", "has_settled_at_another_O_site": {"its_metals_(and_how_many_O_each_has)": "Ga at 1.83 Å (4 O), Zn at 1.94 Å (4 O), Zn at 2.06 Å (5 O), Zn at 2.48 Å (5 O)", "Bader_charge_e": -1.31, "electron's_potential_energy_over_the_mean_at_O_eV": 0.5}, "from_the_chosen_site_Å": 2.85, "film's_change": {"furthest_move": "O by 2.73 Å", "move_over_0.5_Å": "2 O, 1 Zn and 1 Ga", "bonds_broken": "5 Zn–O", "bonds_made": "2 Ga–O and 1 Zn–O"}, "atoms_within_3.5_Å_xyz": "Zn 2.05 -1.03 0.28; Zn -0.20 -1.33 -2.14; Zn -2.16 -1.09 0.81; O -1.93 -1.19 -1.19; O 0.50 0.42 -2.65; O 1.29 -2.19 -1.02; Ga 0.15 2.07 -1.83; O 1.55 -1.23 2.06; O -1.53 2.19 -1.07; O 1.45 2.54 -0.70; O -1.34 -1.26 2.59; Zn -2.75 0.62 -1.47; Zn -2.01 2.32 0.86; O -3.09 0.64 0.54; O 3.46 0.24 0.03; Ga 0.18 -2.36 2.56", "formation_energy_eV": {"r²SCAN": 3.35, "HSE06": 3.62, "DD-PBE0": 4.55, "HISS": 4.47, "HSE06, relaxed": 3.67}, "of_which_the_images'_correction_in_r²SCAN_eV": 0.49, "a_lower_form_one_hop_away": {"hop": "the vacancy moves", "barrier_in_r²SCAN_eV": 0.6, "formation_energy_eV": {"r²SCAN": 3.23, "HSE06": 3.52, "DD-PBE0": 4.46, "HISS": 4.43, "HSE06, relaxed": 3.57}}, "formation_energy_at_the_chosen_site,_before_it_settles_eV": {"r²SCAN": 4.78, "HSE06": 5.15, "DD-PBE0": 6.1, "HISS": 6.13, "HSE06, relaxed": 5.2}}, {"charge": "+1", "starting_structures": "3, of which 2 gave electrons to the conduction band", "trapped_electrons": {"of_the_highest_filled_level": "Ga with 3 O has 30% (and gains 0.52 e), Zn with 3 O has 9% (and gains 0.12 e)", "closest_of_those_metals": "Ga–Zn at 2.68 Å, against 2.77 in the perfect film"}, "film's_change": {"furthest_move": "Ga by 1.15 Å", "move_over_0.5_Å": "1 Ga, 2 O and 1 Zn", "bonds_broken": "2 Zn–O", "bonds_made": "1 Ga–O and 2 Zn–O"}, "trapped_electrons'_Kohn–Sham_level_eV": {"r²SCAN": -0.53, "HSE06": -1.11, "DD-PBE0": -2.06, "HISS": -1.63, "HSE06, relaxed": -1.13}, "formation_energy_eV": {"r²SCAN": 4.91, "HSE06": 5.09, "DD-PBE0": 5.61, "HISS": 5.81, "HSE06, relaxed": 5.12}, "of_which_the_images'_correction_in_r²SCAN_eV": 0.09}, {"charge": "0", "starting_structures": "35, of which 1 gave electrons to the conduction band", "trapped_electrons": {"of_the_highest_filled_level": "Ga with 3 O has 12% (and gains 0.58 e), Ga with 3 O has 12% (and gains 0.55 e), Zn with 3 O has 6% (and gains 0.16 e)", "closest_of_those_metals": "Ga–Zn at 2.59 Å, against 2.77 in the perfect film"}, "film's_change": {"furthest_move": "Zn by 0.89 Å", "move_over_0.5_Å": "1 Zn, 2 O and 1 Ga", "bonds_broken": "1 Zn–O", "bonds_made": "1 Zn–O"}, "atoms_within_3.5_Å_xyz": "Ga -0.16 0.81 1.17; Ga 1.33 -0.03 -0.96; Zn -0.96 0.98 -1.62; O -0.26 -0.69 2.26; Zn -0.60 -2.23 1.05; O 0.77 0.72 -2.63; O -1.86 1.58 1.48; O 1.69 -1.70 -1.67; O 1.03 2.00 1.93; O 2.93 0.58 -0.33; O -2.15 -0.37 -2.23; O -0.91 -3.04 -0.62; Zn 2.69 1.22 1.49; Zn -3.17 0.01 1.19; O -1.64 2.69 -1.31; O -2.57 -1.84 1.47", "trapped_electrons'_Kohn–Sham_level_eV": {"r²SCAN": -1.02, "HSE06": -1.81, "DD-PBE0": -2.78, "HISS": -2.41, "HSE06, relaxed": -1.79}, "formation_energy_eV": {"r²SCAN": 4.32, "HSE06": 4.14, "DD-PBE0": 4.21, "HISS": 4.5, "HSE06, relaxed": 4.13}, "a_lower_form_one_hop_away": {"hop": "the vacancy moves", "barrier_in_r²SCAN_eV": 2.76, "formation_energy_eV": {"r²SCAN": 3.51, "HSE06": 3.4, "DD-PBE0": 3.49, "HISS": 3.85, "HSE06, relaxed": 3.4}}}], "level_(+2/0)_from_the_conduction_edge_eV": {"r²SCAN": 0.49, "HSE06": 0.26, "DD-PBE0": -0.17, "HISS": 0.01, "HSE06, relaxed": 0.23}, "that_level_with_the_lower_forms_one_hop_away_eV": {"r²SCAN": 0.14, "HSE06": -0.06, "DD-PBE0": -0.48, "HISS": -0.29, "HSE06, relaxed": -0.09}, "stable_charge_at_the_conduction_edge,_before_any_hop": {"r²SCAN": "+2", "HSE06": "+2", "DD-PBE0": "0", "HISS": "+2", "HSE06, relaxed": "+2"}, "those_methods_agree_on_it": false, "levels_with_every_charge_at_the_chosen_site_eV": {"(+2/0)": {"r²SCAN": -0.23, "HSE06": -0.5, "DD-PBE0": -0.94, "HISS": -0.81, "HSE06, relaxed": -0.53}, "(+2/+1)": {"r²SCAN": 0.13, "HSE06": -0.06, "DD-PBE0": -0.49, "HISS": -0.32, "HSE06, relaxed": -0.08}, "(+1/0)": {"r²SCAN": -0.59, "HSE06": -0.95, "DD-PBE0": -1.4, "HISS": -1.31, "HSE06, relaxed": -0.98}}, "correlation_energy_U_there,_the_second_electron's_level_less_the_first's_eV": {"r²SCAN": -0.72, "HSE06": -0.89, "DD-PBE0": -0.91, "HISS": -0.98, "HSE06, relaxed": -0.9}, "notes": ["At charge +2, a plain relaxation, as the O left it, took the vacancy to another site, and lower than its form at the chosen site settled, so it settled from there instead.", "At charge +2, the film doesn't go back once the defect is undone, but in r²SCAN stays 0.78 eV over where it began.", "At charge +1, in r²SCAN, the highest filled level lies over the conduction edge or within 0.6 eV of it, so in a larger cell the band may take its electrons.", "In HSE06, HISS and relaxed HSE06, the other charge is the stable one after that hop."], "note_on_the_runs": "A run of rough relaxations has up to four, with the time of all and the steps of the longest.", "run_times": ["rough r²SCAN relaxations of a search, in our DFT code, 33 runs (153 to 154 atoms): 38 to 605 s each on 8 vCPUs (AMD EPYC, Intel Xeon).", "relaxations with a learned potential, and not DFT, 2 runs (153 atoms): 5 to 6 s each on one shared H100.", "r²SCAN relaxation and single point, in our DFT code, 5 runs (153 to 154 atoms): 127 to 318 s each on 8 vCPUs (AMD EPYC, Intel Xeon).", "single points in HSE06, DD-PBE0, HISS, with the search for lower states, in our DFT code (153 atoms): 36 s on one H100.", "HSE06 relaxation and single point, in our DFT code (153 atoms): 28 s on one H100.", "rough r²SCAN relaxations of a search, in our DFT code, 8 runs (153 to 154 atoms): 125 to 2,148 s each on 4 vCPUs (AMD EPYC, Intel Xeon).", "single points in HSE06, DD-PBE0, HISS, with the search for lower states, in our DFT code, 3 runs (153 to 154 atoms): 33 to 40 s each on one H200.", "HSE06 relaxation and single point, in our DFT code, 3 runs (153 to 154 atoms): 18 to 32 s each on one H200.", "single points in HSE06, DD-PBE0, HISS, with the search for lower states, in our DFT code (153 atoms): 4,501 s on 16 vCPUs (Intel Xeon).", "HSE06 relaxation and single point, in our DFT code (153 atoms): 2,203 s on 16 vCPUs (Intel Xeon).", "the molecule O₂ in each method, in our DFT code (2 atoms): 270 s on 8 vCPUs (AMD EPYC).", "r²SCAN force constants by finite differences, in our DFT code (154 atoms): 179 s on 8 vCPUs (AMD EPYC).", "rough r²SCAN relaxations of a search, in our DFT code (154 atoms): 11 s on one H200.", "r²SCAN relaxation and single point, in our DFT code (154 atoms): 17 s on one H200.", "single points in r²SCAN, HSE06, DD-PBE0, HISS, with the search for lower states, in our DFT code (154 atoms): 99 s on one H200.", "single points in HSE06, with the search for lower states, in our DFT code (154 atoms): 35 s on one H200."]}